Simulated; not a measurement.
{"formula": "Zr(SO4)2·4H2O", "space_group": "Fddd", "property": "electric field gradients and quadrupole couplings", "method": {"name": "r²SCAN+rVV10", "program": "dft", "known_error": "In our tests on 74 crystals, 83 quadrupole couplings of various elements lay typically 10% from the measured ones, and within 25% four times in five, though small ones can be far off."}, "notes": ["The gradients are for atoms at rest. Vzz is the tensor's principal value of largest size. A coupling is the size of eQVzz/h, for the isotope's tabulated quadrupole moment Q (Stone, IAEA, INDC(NDS)-0833, 2021). A site's number counts its element's sites in the structure's order.", "Our tests had no ²H. Where water or a CH₃, NH₃ or NH₄ group turns, a measured coupling is an average, and can be far smaller.", "The remaining notes are on the crystal's structure and ground state.", "The gap in r²SCAN+rVV10 is typically 20 to 30% too narrow, by our tests."], "structure": {"origin_choice": 2, "cell": {"a": 5.407, "b": 11.694, "c": 25.825}, "sites": [["Zr", "8a", 0.125, 0.125, 0.125], ["H", "32h", 0.064, 0.0036, 0.3079], ["H", "32h", 0.1174, 0.3553, 0.2746], ["S", "16g", 0.125, 0.125, 0.4314], ["O", "32h", 0.0958, 0.3192, 0.3089], ["O", "32h", 0.0965, 0.3569, 0.7133], ["O", "32h", 0.0966, 0.0238, 0.8528]], "relaxed_in": "r²SCAN+rVV10", "starting_structure": "a guess, made by putting other elements into another crystal's structure, and relaxing or resizing it with learned potentials"}, "values": {"sites": {"Zr": {"Vzz_1e21_V_per_m2": 6.26, "asymmetry": 0.54, "isotope": "91Zr", "quadrupole_coupling_size_MHz": 26.6, "highest_NQR_line_MHz": 7.6}, "H1": {"Vzz_1e21_V_per_m2": 3.39, "asymmetry": 0.14, "isotope": "2H", "quadrupole_coupling_size_MHz": 0.234, "highest_NQR_line_MHz": 0.184}, "H2": {"Vzz_1e21_V_per_m2": 3.1, "asymmetry": 0.16, "isotope": "2H", "quadrupole_coupling_size_MHz": 0.214, "highest_NQR_line_MHz": 0.169}, "S": {"Vzz_1e21_V_per_m2": -1.59, "asymmetry": 0.41, "isotope": "33S", "quadrupole_coupling_size_MHz": 2.68, "highest_NQR_line_MHz": 1.37}, "O1": {"Vzz_1e21_V_per_m2": -14.2, "asymmetry": 0.49, "Vzz_axis": "at 88° to the line to its nearest atom, an H", "isotope": "17O", "quadrupole_coupling_size_MHz": 8.81, "highest_NQR_line_MHz": 2.53}, "O2": {"Vzz_1e21_V_per_m2": 13.4, "asymmetry": 0.17, "Vzz_axis": "towards a neighbouring S", "isotope": "17O", "quadrupole_coupling_size_MHz": 8.31, "highest_NQR_line_MHz": 2.48}, "O3": {"Vzz_1e21_V_per_m2": 14.7, "asymmetry": 0.17, "Vzz_axis": "towards a neighbouring S", "isotope": "17O", "quadrupole_coupling_size_MHz": 9.1, "highest_NQR_line_MHz": 2.71}}}, "ground_state": {"method": "r²SCAN+rVV10", "program": "dft", "energy_above_hull_meV_per_atom": 0, "magnetic_order": "none"}, "notes_on_the_results": {"notes": ["By Löwdin's projections, O1's p orbital along the axis of Vzz holds 1.92 electrons, and the two across it 1.56 each on average; O2's p orbital along the axis of Vzz holds 1.44 electrons, and the two across it 1.78 each on average; O3's p orbital along the axis of Vzz holds 1.44 electrons, and the two across it 1.79 each on average. These counts move charge from anions to cations, so they compare only between sites with like neighbours, and to about 0.03 electron. In our tests such counts followed large changes of a gradient, but not always those of about 10%."]}, "run_times": {"this_property": ["r²SCAN+rVV10 single point with electric field gradients (46 atoms, 120 k-points): 17 s on 16 vCPUs (Intel Xeon).", "r²SCAN+rVV10 single point (46 atoms, 120 k-points): 22 s on 16 vCPUs (Intel Xeon).", "Together these used 10 vCPU-minutes."]}}